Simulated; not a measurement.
{"formula": "Cu5AuZn2", "space_group": "Pbam", "property": "Mössbauer parameters", "of": {"nucleus": "197Au"}, "method": {"name": "r²SCAN", "program": "dft", "known_error": "Those of linear gold(I) were 11 to 38% too small, and those of square-planar gold(III) up to 1.9 mm/s off, most of all where the measured one is near zero."}, "notes": ["Spin–orbit coupling is left out, which can move the gradients at and beside Au. In our tests it moved some heavy elements' by next to nothing, and Bi's in Bi₂Se₃ by over half.", "The line was fitted to shifts from −1.47 to +2.45 mm/s, so one outside that range may be further off."], "structure": {"cell": {"a": 5.244, "b": 10.5, "c": 3.704}, "sites": [["Cu", "2a", 0, 0, 0], ["Cu", "4g", 0.0021, 0.2451, 0], ["Cu", "4h", 0.2433, 0.1306, 0.5], ["Au", "2c", 0, 0.5, 0], ["Zn", "4h", 0.2417, 0.8707, 0.5]], "relaxed_in": "r²SCAN", "starting_structure": "a calculated one from the Alexandria database"}, "values": {"sites": {"Au": {"isomer_shift_mm_per_s": null, "quadrupole_splitting_mm_per_s": -0.98, "Vzz_1e21_V_per_m2": -8.77, "asymmetry": 0.59, "Vzz_axis": "at 38° to its shortest bond (to Cu)"}}}, "ground_state": {"method": "r²SCAN", "program": "dft", "energy_above_hull_meV_per_atom": 5, "magnetic_order": "none"}, "notes_on_the_results": {"notes": ["The parameters are for atoms at rest. Velocities are for the γ ray of 77.3 keV. The splitting has the sign of eQVzz, for the ground level's tabulated quadrupole moment Q of +547 mb (Stone, IAEA, INDC(NDS)-0833, 2021).", "At Au the isomer shift comes out as +2.82 mm/s.", "By Löwdin's projections in the DFT code, Au's d orbitals hold 9.75 electrons, and dxy + dx²−y² − (dxz + dyz)/2 − dz² is 0.00, with z along the axis of Vzz. These counts move charge from anions to cations, so they compare only between sites with like neighbours, and to about 0.03 electron. A positive imbalance makes Vzz more positive, but uneven p orbitals, which aren't counted, often outweigh it.", "The isomer shift is against a source in Pt, from the density at the nucleus by a straight line that is fitted to the measured shifts of 12 sites. It misses those by nearly a fifth of their range, so the shift isn't given as a value."]}, "run_times": {"this_property": ["r²SCAN single point with electric field gradients (16 atoms, 900 k-points): 90 s on 4 vCPUs (Intel Xeon).", "r²SCAN single point with electric field gradients on a coarser k-mesh as a check (16 atoms, 420 k-points): 77 s on 4 vCPUs (Intel Xeon).", "r²SCAN single point (16 atoms, 420 k-points): 37 s on 16 vCPUs (Intel Xeon).", "Together these used 21 vCPU-minutes."]}}